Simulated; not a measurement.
{"formula": "Nb2PdPt3", "space_group": "Pmm2", "property": "relaxed structure and formation energy", "method": {"name": "r²SCAN", "program": "our DFT code", "known_error": "On alloys and other crystals with few anions or none in our tests, it missed measured formation enthalpies by 0.05 eV per atom and volumes by 1.5% on average. Its competing phases and elements may have used any of our builds. Put on one zero, their energies agreed within 0.13 meV per atom in nine of ten, but about one magnetic run in fifty ended in another state."}, "notes": ["A learned potential took the relaxation's first steps, and DFT finished it. No distortion of lower symmetry was looked for, except any that an order of spins or orbitals brings, so the crystal may be unstable against one.", "The values with spin–orbit coupling rest on a further run, with no atom moved. All the others leave it out. In our tests on six compounds, our DFT code and VASP differed by 0.01 eV per atom on average in the coupling's effect on the formation energy.", "The hull is built from a list of measured and predicted phases of these elements, in the same method. Most of those were relaxed by a learned potential and then loosely by DFT, which in a few left the potential's cell as it was.", "In our tests the cohesive energies of 22 transition metals missed by 0.4 eV per atom on average, and a compound carries its elements' errors in proportion.", "The states at the Fermi level are averaged over about 0.1 eV.", "A label such as Nb1 counts that element's sites, in the structure's order.", "The formation energy is relative to bcc Nb, fcc Pd (ferromagnetic in r²SCAN, unlike the real metal; the moments lower that metal by about 10 meV per Pd atom) and fcc Pt.", "Our list of phases has no other structure of this formula, so none was compared."], "values": {"formation_energy_eV_per_atom": -0.7, "energy_above_hull_meV_per_atom": 11, "cohesive_energy_eV_per_atom": 6.37, "band_gap_eV": 0.0, "states_at_fermi_level_per_eV_per_atom": 0.57, "unenhanced_sommerfeld_coefficient_mJ_per_K2_per_mol_of_atoms": 1.34, "density_g_per_cm3": 15.41, "volume_Å3_per_atom": 15.76, "magnetic_order": "none", "formation_energy_with_spin_orbit_eV_per_atom": -0.685, "band_gap_with_spin_orbit_eV": 0.0, "states_at_fermi_level_with_spin_orbit_per_eV_per_atom": 0.57, "dimensions_of_bonding": 3, "is_polar": true, "nearest_neighbours_Å": {"Pd–Pt": 2.78, "Nb–Pt": 2.79}, "neighbours": {"Nb1": "9 Pt (4 at 2.80, 4 at 2.81 and 1 at 2.88 Å), 2 Nb at 2.81 Å and 1 Pd at 2.83 Å [cuboctahedron]", "Nb2": "6 Pt (4 at 2.79, 1 at 2.82 and 1 at 2.85 Å), 2 Nb at 2.81 Å and 4 Pd at 2.81 Å [cuboctahedron]", "Pd": "5 Pt (1 at 2.78 and 4 at 2.81 Å), 2 Pd at 2.81 Å and 5 Nb (4 at 2.81 and 1 at 2.83 Å) [cuboctahedron]", "Pt1": "1 Pd at 2.78 Å, 5 Nb (4 at 2.79 and 1 at 2.88 Å) and 6 Pt (2 at 2.81 and 4 at 2.85 Å) [cuboctahedron]", "Pt2": "5 Nb (4 at 2.80 and 1 at 2.85 Å) and 7 Pt (2 at 2.81, 1 at 2.82 and 4 at 2.85 Å) [cuboctahedron]", "Pt3": "4 Pd at 2.81 Å, 3 Pt (2 at 2.81 and 1 at 2.82 Å) and 5 Nb (4 at 2.81 and 1 at 2.82 Å) [cuboctahedron]"}, "lowest_mixture_of_other_formulas": [{"formula": "NbPt2", "space_group": "Immm", "share_of_atoms": 0.5, "formation_energy_eV_per_atom": -0.77, "structure_is_from": "the Materials Project"}, {"formula": "NbPdPt", "space_group": "Cmcm", "share_of_atoms": 0.5, "formation_energy_eV_per_atom": -0.652, "structure_is_from": "OQMD"}], "energy_above_that_mixture_meV_per_atom": 11}, "structure": {"cell": {"a": 2.812, "b": 3.962, "c": 8.486}, "sites": [["Nb", "1a", 0, 0, 0], ["Nb", "1d", 0.5, 0.5, 0.5001], ["Pd", "1a", 0, 0, 0.6671], ["Pt", "1a", 0, 0, 0.3393], ["Pt", "1d", 0.5, 0.5, 0.1646], ["Pt", "1d", 0.5, 0.5, 0.8327]], "relaxed_in": "r²SCAN", "before_relaxation": {"source": "a calculated one from the Open Quantum Materials Database", "space_group": "Pmm2", "cell": {"a": 2.832, "b": 3.992, "c": 8.54}, "sites": [["Nb", "1a", 0, 0, 0], ["Nb", "1d", 0.5, 0.5, 0.4992], ["Pd", "1a", 0, 0, 0.666], ["Pt", "1a", 0, 0, 0.3385], ["Pt", "1d", 0.5, 0.5, 0.1645], ["Pt", "1d", 0.5, 0.5, 0.8331]]}}, "notes_on_the_results": {"notes": ["No lower state came from starting with parallel or opposed spins."]}, "run_times": {"relaxation_and_ground_state": ["The learned potential PET-MAD, first guess at the structure, which DFT may not use (6 atoms): 11 s on 4 vCPUs (AMD EPYC).", "Our DFT code, r²SCAN single point, 10 runs: from 7 s (6 atoms, 324 k-points, light settings) to 32 s (12 atoms, 196 k-points, spin-polarised, light settings) on 4 vCPUs (AMD EPYC), summing to 2.4 min.", "Our DFT code, r²SCAN single point, 3 runs (12 atoms, spin-polarised, light settings): from 15 s (162 k-points) to 21 s (180 k-points) on 16 vCPUs (AMD EPYC), summing to 56 s.", "Our DFT code, r²SCAN relaxation (6 atoms, 378 k-points, 6 steps): 31 s on 4 vCPUs (AMD EPYC).", "Our DFT code, r²SCAN relaxation (6 atoms, 936 k-points, 5 steps): 14 s on 16 vCPUs (AMD EPYC).", "Our DFT code, r²SCAN single point with band energies (6 atoms, 480 k-points, bands at 391 k-points): 11 s on 16 vCPUs (AMD EPYC).", "Our DFT code, r²SCAN single point with density of states (6 atoms, 216 k-points, 1,728-point k-mesh for the density of states): 20 s on 4 vCPUs (AMD EPYC).", "Our DFT code, r²SCAN+SOC single point with density of states (6 atoms, 216 k-points, 1,728-point k-mesh for the density of states): 28 s on 16 vCPUs (AMD EPYC).", "Together these used 43 vCPU-minutes."]}}